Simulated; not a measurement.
{"formula": "BiMgRuO6", "space_group": "P-31c", "property": "electric field gradients and quadrupole couplings", "method": {"name": "r²SCAN", "program": "dft", "known_error": "In our tests on 74 crystals, none a known magnet or with a U, 83 quadrupole couplings lay typically 10% from the measured ones, but small ones can be far off, and in four salts with nearly degenerate d orbitals Fe's Mössbauer splittings were mostly 1.6 to 3 times too large."}, "notes": ["The gradients are for atoms at rest. Vzz is the tensor's principal value of largest size. A coupling is the size of eQVzz/h, for the isotope's tabulated quadrupole moment Q (Stone, IAEA, INDC(NDS)-0833, 2021, and for Bi arXiv:2503.19488). The gradients are calculated with harder PAW data than usual, which can change the gradients at elements other than Bi by about a tenth.", "Spin–orbit coupling is left out, which can move the gradients at and beside Bi. In our tests it moved some heavy elements' by next to nothing, and Bi's in Bi₂Se₃ by over half.", "The remaining notes are on the crystal's structure and ground state.", "The magnetic orders were compared without spin–orbit coupling, which is strong on Ru, and can change which is lowest.", "r²SCAN can choose the wrong magnetic order, or give one to a crystal that really has none."], "caution": "The crystal's structure or ground state is in some doubt; see the notes after the results.", "values": {"sites": {"Bi": {"Vzz_1e21_V_per_m2": 17.6, "asymmetry": 0.1, "Vzz_axis": "along c", "isotope": "209Bi", "quadrupole_coupling_size_MHz": 180, "highest_NQR_line_MHz": 30.0}, "Mg": {"Vzz_1e21_V_per_m2": 0.39, "asymmetry": 0.42, "isotope": "25Mg", "quadrupole_coupling_size_MHz": 1.87, "highest_NQR_line_MHz": 0.542}, "Ru": {"Vzz_1e21_V_per_m2": 1.08, "asymmetry": 0.36, "isotope": "101Ru", "quadrupole_coupling_size_MHz": 12.0, "highest_NQR_line_MHz": 3.5}, "O": {"Vzz_1e21_V_per_m2": -8.87, "asymmetry": 0.56, "isotope": "17O", "quadrupole_coupling_size_MHz": 5.49, "highest_NQR_line_MHz": 1.56}}}, "structure": {"cell": {"a": 5.284, "c": 8.852}, "sites": [["Bi", "2c", "1/3", "2/3", 0.25], ["Mg", "2b", 0, 0, 0], ["Ru", "2d", "2/3", "1/3", 0.25], ["O", "12i", 0.0273, 0.3596, 0.629]], "relaxed_in": "r²SCAN", "starting_structure": "a calculated one from the Alexandria database"}, "ground_state": {"method": "r²SCAN", "program": "dft", "energy_above_hull_meV_per_atom": 80, "magnetic_order": "antiferromagnetic", "kind_of_order_is_decided_in_this_method": false}, "notes_on_the_results": {"notes": ["By Löwdin's projections, Bi's p orbital along the axis of Vzz holds 0.53 electrons, and the two across it 0.56 each on average. These counts move charge from anions to cations, so they compare only between sites with like neighbours, and to about 0.03 electron. In our tests an imbalance of under 0.2 electron followed the gradient poorly.", "The gradients are those of the magnetic state, whose order, uneven filling of the orbitals or slight distortion can give a site a gradient or an asymmetry that the structure's symmetry forbids. Where it makes a site's atoms differ, the largest is given. Vzz runs from −8.87 to −8.43 at O. An NQR line leaves out the hyperfine field of that order, which would split it.", "The remaining notes are on the crystal's structure and ground state.", "The magnetic order is undecided, since the states that were compared may fill their orbitals differently.", "The ground state's band edges weren't searched for again with spin–orbit coupling, so its gap with that may be too wide.", "Without a U, the gap in r²SCAN of a compound with moments on an open d shell can be several times too narrow."]}, "run_times": {"this_property": ["r²SCAN single point with electric field gradients (36 atoms, 96 k-points, spin-polarised, 800 eV cutoff): 73 s on 16 vCPUs (AMD EPYC).", "r²SCAN single point (36 atoms, 96 k-points, spin-polarised): 1.9 min on 16 vCPUs (Intel Xeon).", "Together these used 50 vCPU-minutes."]}}